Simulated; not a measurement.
{"reaction": "GaCl3(NH2Me) → GaCl3 + MeNH2", "what": "Loss of NH2Me from trichloro(methylamine)gallium as a neutral molecule, in the gas", "ligands": {"NH2Me": "methylamine"}, "about": "Each species is calculated as one uncharged molecule in vacuum, in its lowest form found, whatever its form in a real solid, liquid or vapour. Molecules are chosen to fill series, and some have never been made.", "series": ["Loss of NH2Me from MCl3(NH2Me) as a neutral molecule, in the gas", "Loss of L from GaCl3L as a neutral molecule, in the gas", "Loss of NH2Me from Ga(NH2Me)Z3 as a neutral molecule, in the gas"], "method": {"program": "The DFT code, in Gaussian basis sets, with all electrons and scalar relativity (X2C).", "structures": "Shapes, conformers and spins were searched with the learned potential OrbMol-v2. The lowest few of each spin were then relaxed in PBE0-D3(BJ), which also gave the harmonic vibrations. That used x2c-TZVPPall on C and H, and the energies' basis on other atoms.", "energies": "Single points on those structures, each with a search for lower electronic states, in x2c-TZVPPall (quadruple zeta from K on) with added diffuse functions, and with no counterpoise correction. Open shells are unrestricted, and so is a singlet where that lowers it. Each species has the spin that is lowest in ωB97M-V, which is the main method. ωB97M(2) is a double hybrid.", "CCSD(T)": "On restricted Hartree–Fock orbitals, in x2c-TZVPPall, plus MP2's change on going to x2c-QZVPPall with added diffuse functions. Hf to Hg instead have cc-pwCVTZ-PP and cc-pwCVQZ-PP, with core potentials. The valence is correlated, with any shells just under it, and the rest is frozen. It isn't extrapolated to a complete basis.", "thermal_terms": "An ideal gas at 1 bar, of rigid rotors with PBE0-D3(BJ)'s unscaled harmonic vibrations. The entropy of modes under about 100 cm⁻¹ is damped by Grimme's formula. Only one conformer counts, so entropies and free energies of floppy molecules are rough. All the methods share these terms, and the spin–orbit shift.", "charges_and_bond_orders": "Intrinsic charges and spin populations come from the DFT code's own form of intrinsic atomic orbitals, and bond orders are Wiberg–Mayer indices in similar orbitals.", "spin_orbit_coupling": "Only degenerate radicals' first-order lowering is counted, from their PBE0 orbitals, or for a free atom from the DFT code's built-in PBE atom."}, "check_against_measurements": "On 25 measured binding enthalpies of neutral ligands (mostly CO on transition metals, and amines and ethers on group 13), ωB97M-V is off by a mean of 13 kJ/mol (12%), and misses the marks that were set beforehand. Its changes between like molecules are 52% off, and 23 of the 27 clear ones have the right sign. The other methods' mean errors are PBE0-D3(BJ) 14% (a miss), r²SCAN-D4 17% (a miss), ωB97M(2) 27% (a miss), CCSD(T) 9.9% on 18. CCSD(T)'s leaves out 2 cases with a free Cu atom or opposed spins, withheld by a rule made after this check showed that such values can be far off.", "check_of_the_search": "Of 139 random reactions that were searched again, with 2.5 times the effort and other random starts, 0 of 263 species and 2 of 32 saddles came out over 4 kJ/mol lower. The largest fall in a barrier was 41 kJ/mol (13%). The reaction enthalpies moved by a mean of 0.1 kJ/mol (0.04%). That leaves out 1 whose repeat hadn't ended.", "products_less_reactants": {"enthalpy_at_298_K_kJ_per_mol": {"ωB97M-V": 146.0, "PBE0-D3(BJ)": 145.8, "r²SCAN-D4": 148.0, "ωB97M(2)": 149.0, "CCSD(T)": 149.2}, "agreement": "The 5 values agree on its sign. They span 3 kJ/mol, or 2% of ωB97M-V's.", "its_parts_kJ_per_mol": {"ωB97M-V electronic energy": 155.7, "spin–orbit shift": 0.0, "PBE0-D3(BJ) zero-point energy": -10.8, "heating to 298 K": 1.0}, "PBE0-D3(BJ)_entropy_at_298_K_J_per_mol_K": 153, "ωB97M-V_Gibbs_energy_at_1_bar_kJ_per_mol": {"298 K": 100, "500 K": 68, "700 K": 36}, "D3(BJ)_dispersion's_part_of_PBE0's_value_kJ_per_mol": 13.7}, "the_broken_bond_in_PBE0-D3(BJ)": {"ligand": "NH2Me", "distances_Å": {"Ga–N": 2.046}, "bond_order": 0.45, "relaxed_force_constant_N_per_m": 134, "ligand's_intrinsic_charge_e": 0.31, "ligand's_Bader_charge_e": 0.17, "electronic_energy_to_part_the_unrelaxed_fragments_kJ_per_mol": 186, "their_relaxation_afterwards_kJ_per_mol": {"the rest": -28, "the ligand": -2}}, "ceilings_on_the_rate": {"method": "A rough ceiling, as no path was searched: the equilibrium constant, times the rate at which the two products would rejoin if every collision of hard spheres 5 Å across did so, and at most kT/h. A barrier to rejoining, a change of spin or the need to line up makes the real rate lower, perhaps by powers of ten. It's the forward rate alone, in the high-pressure limit, so a small molecule at a reactor's pressure can be far slower, and a surface far faster. The rates aren't checked against measurements, and an error of 10 kJ/mol changes one 8-fold at 300 °C. The methods share their entropies, whose error can be tenfold too, and isn't in the spread.", "200 °C": {"log10_of_the_rate_per_s": {"ωB97M-V": 1.9, "PBE0-D3(BJ)": 1.9, "r²SCAN-D4": 1.7, "ωB97M(2)": 1.6, "CCSD(T)": 1.5}, "spread_across_methods_in_powers_of_ten": 0.4, "in_ωB97M-V": {"set_by": "the products' parting", "ΔH_kJ_per_mol": 144, "log10_of_the_prefactor_of_exp(−ΔH/RT)_per_s": 17.8}}, "300 °C": {"log10_of_the_rate_per_s": {"ωB97M-V": 4.7, "PBE0-D3(BJ)": 4.7, "r²SCAN-D4": 4.5, "ωB97M(2)": 4.4, "CCSD(T)": 4.4}, "spread_across_methods_in_powers_of_ten": 0.3, "in_ωB97M-V": {"set_by": "the products' parting", "ΔH_kJ_per_mol": 143, "log10_of_the_prefactor_of_exp(−ΔH/RT)_per_s": 17.7}}, "400 °C": {"log10_of_the_rate_per_s": {"ωB97M-V": 6.7, "PBE0-D3(BJ)": 6.7, "r²SCAN-D4": 6.5, "ωB97M(2)": 6.4, "CCSD(T)": 6.4}, "spread_across_methods_in_powers_of_ten": 0.3, "in_ωB97M-V": {"set_by": "the products' parting", "ΔH_kJ_per_mol": 142, "log10_of_the_prefactor_of_exp(−ΔH/RT)_per_s": 17.6}}}, "species": [{"species": "GaCl3(NH2Me)", "name": "trichloro(methylamine)gallium", "formula": "CH5Cl3GaN", "spin": "singlet", "starts_relaxed": {"by the learned potential": 32, "by DFT, until clearly higher": 2}, "in_PBE0-D3(BJ)": {"bonds_to_the_centre": [{"ligand": "Cl", "count": 3, "distances_Å": {"Ga–Cl": 2.149}, "bond_order": 0.88, "relaxed_force_constant_N_per_m": 219, "ligand's_intrinsic_charge_e": -0.36}, {"ligand": "NH2Me", "count": 1, "distances_Å": {"Ga–N": 2.046}, "bond_order": 0.45, "relaxed_force_constant_N_per_m": 134, "ligand's_intrinsic_charge_e": 0.31}], "angles_degrees": {"Cl–Ga–Cl": [116, 117], "Cl–Ga–N": [100, 101, 102]}, "centre's_charge_e": {"intrinsic": 0.78, "Bader": 1.67}, "dipole_moment_D": 6.34, "highest_filled_level_eV": -8.58, "orbital_gap_eV": 7.55, "zero_point_energy_kJ_per_mol": 189.5, "entropy_at_298_K_J_per_mol_K": 412, "strongest_harmonic_infrared_bands_[cm⁻¹,km/mol]": [[417, 123], [428, 52], [662, 39], [1062, 119], [1255, 41]], "atoms_Å": "Ga 0.000 0.000 0.000; Cl -1.057 -1.165 -1.465; Cl 0.710 1.925 -0.639; Cl -0.713 -0.128 2.024; C 2.524 -1.161 -1.080; N 1.750 -1.047 0.169; H 1.906 -1.656 -1.826; H 3.443 -1.726 -0.928; H 2.761 -0.160 -1.433; H 2.296 -0.587 0.891; H 1.509 -1.966 0.530"}}, {"species": "GaCl3", "name": "gallium trichloride", "formula": "Cl3Ga", "spin": "singlet", "starts_relaxed": {"by the learned potential": 16, "by DFT, until clearly higher": 3}, "in_PBE0-D3(BJ)": {"bonds_to_the_centre": [{"ligand": "Cl", "count": 3, "distances_Å": {"Ga–Cl": 2.102}, "bond_order": 1.0, "relaxed_force_constant_N_per_m": 270, "ligand's_intrinsic_charge_e": -0.28}], "angles_degrees": {"Cl–Ga–Cl": [120]}, "centre's_charge_e": {"intrinsic": 0.84, "Bader": 1.62}, "dipole_moment_D": 0.01, "highest_filled_level_eV": -9.49, "orbital_gap_eV": 7.36, "zero_point_energy_kJ_per_mol": 10.2, "entropy_at_298_K_J_per_mol_K": 325, "strongest_harmonic_infrared_bands_[cm⁻¹,km/mol]": [[124, 14], [140, 11], [467, 178]], "atoms_Å": "Ga 0.000 0.000 0.000; Cl 0.460 -2.047 0.132; Cl -1.877 0.615 -0.720; Cl 1.421 1.433 0.589"}}, {"species": "MeNH2", "name": "methylamine", "formula": "CH5N", "smiles": "CN", "spin": "singlet"}], "run_times": ["search over shapes, conformers and spins, with the learned potential OrbMol-v2, 3 runs (4 to 11 atoms): 12 to 69 s each on 4 vCPUs (AMD EPYC, Intel Xeon).", "PBE0-D3(BJ) relaxations and vibrations, in the DFT code, 3 runs (4 to 11 atoms): 18 to 256 s each on 4 vCPUs (AMD EPYC).", "single points in four functionals, with PBE0's charges and bond orders, in the DFT code, 3 runs (4 to 11 atoms): 11 to 144 s each on 4 vCPUs (AMD EPYC).", "CCSD(T) in a triple-zeta basis, and MP2 in a quadruple-zeta one, in the DFT code (11 atoms): 98 s on 16 vCPUs (Intel Xeon).", "CCSD(T) in a triple-zeta basis, and MP2 in a quadruple-zeta one, in the DFT code (4 atoms): 9 s on 8 vCPUs (AMD EPYC).", "CCSD(T) in a triple-zeta basis, and MP2 in a quadruple-zeta one, in the DFT code (7 atoms): 5 s on 4 vCPUs (AMD EPYC).", "PBE0-D3(BJ) single points of the two unrelaxed fragments, in the DFT code (4 atoms): 9 s on 4 vCPUs (AMD EPYC)."]}